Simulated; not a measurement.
{"formula": "BaLaTe2", "space_group": "P6_3/mmc", "property": "orbital make-up of the electronic states", "method": {"name": "r²SCAN+rVV10, with Löwdin's projections of the states", "program": "our DFT code", "known_error": "In our tests on 61 crystals, our DFT code and VASP agreed within 0.05 eV on a centre and 1 point on a share nine times in ten, but another choice of orbitals often changes a share by 10 to 60% of itself, and typically moves a centre by 0.1 eV, or by 0.3 for an early metal's d and 0.7 for a metal's p."}, "notes": ["Our DFT code projects the states on free atoms' orbitals, made orthogonal by Löwdin's method, and our own script averages over energy, so counts and shares are approximate.", "A shell's centre is the mean energy of the middle 80% of its filled states, over all its element's atoms, and its marks are the means around their 10% and 90% points. Its count includes its share of the bonds, so a formally empty shell has one too.", "Energies are from the Fermi level, and states are counted down to −12 eV, or −17 for Ba 5p, La 5d, Te 5s and Te 5p. A shell may have gaps between its marks, so its centre is a mean and needn't be a level. Weight in a distant band can pull a mark far out, and the centre too.", "Densities of states are of both spins, and are converged to about 5%, except beside narrow peaks and in dips. Those at the Fermi level are averaged over about 0.1 eV, so beside a steep edge they take in its tail.", "The rest of the states lies in shells that aren't named, such as most elements' outer s, or in no orbital, as between the atoms. Most metals' empty p shells aren't projected on, so their neighbours' counts and shares take in part of that weight.", "The empty d shell of Ba is projected on for the shares, and not for the counts.", "The d shells of Ba and La are wide enough to take in part of the neighbours' states, so their weight in the filled states and at the Fermi level can be too high.", "The f shell of La is empty in the free atom, so its count is mixed in from other states, and its weight in the filled states and at the Fermi level depends much on the projection.", "These states are calculated without spin–orbit coupling, which would split Ba 5p and Te 5p."], "caution": "The crystal's structure or ground state is in some doubt; see the notes after the results.", "structure": {"cell": {"a": 4.654, "c": 16.069}, "sites": [["Ba", "2c", "1/3", "2/3", 0.25], ["La", "2a", 0, 0, 0], ["Te", "4f", "1/3", "2/3", 0.6143]], "relaxed_in": "r²SCAN+rVV10", "starting_structure": "a calculated one from the Alexandria database"}, "values": {"filled_shells": {"Ba 5p": {"electrons_per_atom": 6.0, "centre_eV": -14.7, "lower_mark_eV": -14.9, "upper_mark_eV": -14.1}, "La 5d": {"electrons_per_atom": 2.1, "centre_eV": null, "lower_mark_eV": null, "upper_mark_eV": -0.2}, "La 4f": {"electrons_per_atom": 0.2, "centre_eV": -2.48, "lower_mark_eV": -4.6, "upper_mark_eV": -0.1}, "Te 5s": {"electrons_per_atom": 1.7, "centre_eV": -11.91, "lower_mark_eV": -12.5, "upper_mark_eV": -11.7}, "Te 5p": {"electrons_per_atom": 4.8, "centre_eV": -3.65, "lower_mark_eV": -4.5, "upper_mark_eV": -2.9}}, "states_at_the_fermi_level_per_eV_per_atom": 0.54, "mean_states_per_eV_per_atom_in_ranges_from_the_fermi_level": {"−1.5 to 0 eV": 0.17, "−0.3 to 0 eV": 0.47, "0 to 0.3 eV": 0.6, "0 to 1.5 eV": 2.64}, "shares_at_the_fermi_level_percent": {"La 5d": 50, "Ba 5d": 28, "La 4f": 8, "Te 5p": 6, "the rest": 7}, "states_at_the_fermi_level_per_eV_per_atom_of_its_element": {"Ba 5d": 0.62, "La 5d": 1.08, "La 4f": 0.18, "Te 5s": 0.005, "Te 5p": 0.066}}, "ground_state": {"method": "r²SCAN+rVV10", "program": "our DFT code", "energy_above_hull_meV_per_atom": 50, "magnetic_order": "none"}, "notes_on_the_results": {"notes": ["Part of La 5d lies far down, among the s bands, which pull its lower mark down to −8.8 eV, and can pull its centre too, which comes out at −3.18 eV, so neither is given as a value.", "Within 1.5 eV of the Fermi level the density of states, per eV and atom and averaged over about 0.1 eV, is highest (7.72) at +1.25 eV. It stays above half of that from +1.02 to +1.43 eV. Unaveraged, it is under 0.002, as in a gap or a very light band, from about −2.37 to −0.92 eV.", "The remaining notes are on the crystal's structure and ground state.", "Another structure of this formula, one from Alexandria in space group R-3m, lies 23 meV per atom below the crystal."]}, "run_times": {"this_property": ["Our DFT code, r²SCAN+rVV10 single point with density of states, 2 runs (8 atoms, 243 k-points, 1,024-point k-mesh for the density of states): 9 to 20 s each on 16 vCPUs.", "Of these, the runs added for the analysis of the shells (methods run: r²SCAN+rVV10) used 2.4 vCPU-minutes.", "Of these, the runs added for the analysis of the Fermi level (methods run: r²SCAN+rVV10) used 5.3 vCPU-minutes.", "A calculation may also rest on runs that weren't added for it."]}}